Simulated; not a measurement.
{"step": "PF2* → PF* + F*", "face": "Ni₂Al₃(10-11)", "about": "Part of a network of reactions for the thermal atomic layer deposition of Ni2Al3 on itself. The slab was cut from the crystal at rev-vdW-DF2's lattice (a = 4.023, c = 4.895 Å), and is 8.5 Å thick, with its lowest 56% of atoms held and Al outermost. In rev-vdW-DF2 it had the lowest surface energy of 27 endings of 9 low-index faces that aren't polar, each in its smallest cell, at chemical potentials midway between those of the film's equilibria with its two neighbouring solids. In rev-vdW-DF2's tests of this slab with Cl, CO and an adatom, a finer k-mesh than the energies' moved an energy of adsorption by up to 0.01 eV (0.9%), a wider cell (where the site was the same) by 0.01 eV (0.9%), and more held layers by 0.04 eV (2.9%), where the percentages are of those energies' mean size.", "method": "Plane-wave PAW DFT in our DFT code. rev-vdW-DF2 made the structures and vibrations, from starts that learned potentials proposed, and r²SCAN+rVV10, optB88-vdW and RPBE are single points on those structures. optB88-vdW is close kin to rev-vdW-DF2, so their agreement shows little, and RPBE has no dispersion, so it binds large fragments too weakly. A star marks what is adsorbed. Each fragment is alone in its cell on a clean face, where a film that grows is crowded and rough. Energies are electronic, with no zero-point energy unless they say so. The slab is Al60Ni30, with its lowest 50 atoms held, in a cell of 1.21 nm² by 22.5 Å, with a dipole correction. Its k-mesh is 2×2 shifted for structures and 3×3 for energies, which are extrapolated from a Gaussian smearing of 0.2 eV. Each energy had a search for lower electronic states. rev-vdW-DF2's also tested for a magnet, and the other methods have spin only where it found one. Wavenumbers are with the slab held still, so by the reduced mass the stretch of a bond to one of its atoms is too low, by up to about half where that atom is much the lighter. Reactants and products are each at their lowest found, and apart, from runs that aren't among those timed here. Atoms count as bonded within 1.22 times the sum of their covalent radii plus 0.1 Å, and hollows of different stacking aren't told apart.", "search": "The learned potential PET-MAD began 18 scans and 40 guesses with the bonds half made, and refined the lowest, which it also tried at 24 other places. Another learned potential climbed from 32 copies of the lowest tops. DFT tried 1 of the lowest paths, and a lower one may exist. Moves between sites and conformers are taken to be faster than the step. One calculator jumped between all these structures, which is the likely cause of any warning on its trajectory's energy.", "known_errors": ["Against 15 barriers of small molecules on Ru, Rh, Ir and NiAl, derived from measurements (three are those of functionals that match molecular beams, one of them RPBE), the mean absolute error was 0.41 eV (46% of the mean size) in rev-vdW-DF2, 0.50 (55%) in r²SCAN+rVV10, 0.35 (39%) in optB88-vdW and 0.16 (18%) in RPBE. On average rev-vdW-DF2 put the 7 from the gas 0.56 eV (77%) too low, the 5 splittings on the surface 0.29 eV (31%) too low and the 3 recombinations 0.28 eV (22%) too high. In rev-vdW-DF2, 29 differences between them of over 0.2 eV (0.87 on average) were 58% off, and 86% had the right sign. So rev-vdW-DF2 missed our pass mark (0.2 eV and 25%, with differences under 50% off and 85% right in sign). RPBE met it. Trends between faces are barely tested. No measured case had a halogen, a precursor or a large ligand, or was on Mo or a silicide.", "A random 162 steps were searched again on PET-MAD alone, about three times as hard and from another seed. In rev-vdW-DF2 its top was over 0.1 eV lower (about 14% of a typical barrier) in 24, and that much higher in 11. Only 10 of the lower ones were converged saddles that lead to the products, and those were at most 0.5 eV lower.", "As a test of the program alone, VASP made r²SCAN+rVV10 single points on the same structures for 1099 steps of smaller fragments without spin. Its barriers differed from our DFT code's by a mean 0.004 eV (0.6% of their mean size), and by at most 0.03."], "outcome": "On the lowest proposed path DFT found no saddle, and its start relaxed straight to the products. The top is no stationary point: DFT relaxed it with its reacting coordinates held where PET-MAD's path was highest, and with springs on any other bond within the adsorbate that was about to part.", "reaction_energy_eV": {"rev-vdW-DF2": -2.06, "r²SCAN+rVV10": -2.21, "optB88-vdW": -2.06, "RPBE": -2.09, "range": "0.15 eV, 7% of their mean size (0.15 eV without RPBE)", "signs": "agree"}, "in_rev-vdW-DF2": {"apart": {"PF2*": "P to 2 Al", "F*": "F to 2 Al", "PF*": "P to 4 Al"}, "along_the_path": {"top": {"eV_against_the_top_on_the_structures_mesh": 0.0, "parting_F1–P2_Å": 2.34, "bonded": "F to 1 Al (×2); P to 4 Al"}, "after": {"eV_against_the_top_on_the_structures_mesh": -2.46, "parting_F1–P2_Å": 3.35, "bonded": "F to 2 Al (×2); P to 4 Al"}}, "at_the_top": {"bonds_to_the_slab_Å": {"F1–Al(s)": [1.76], "P2–Al(s)": [2.42, 2.44, 2.74, 2.79], "F3–Al(s)": [1.8]}, "own_bonds_Å": {"P2–F3": 2.1}, "bader_charge_e": -2.6, "bader_charges_e": {"F1": -0.87, "P2": -0.88, "F3": -0.85}, "work_function_eV": {"clean": 3.87, "with_it": 4.4}, "largest_move_of_a_slab_atom_Å": 0.25, "wavenumbers_cm-1": "177i 109 123 128 182 226 252 425 471", "structure_Å": "F1 0.00 0.00 1.86; P2 -1.97 1.26 1.71; F3 -3.76 2.33 1.85; Al(s) 0.00 0.10 0.10; Al(s) -3.83 2.39 0.05; Al(s) -1.01 2.74 0.03; Al(s) -2.80 -0.27 0.02"}}, "notes": ["Past the top further bonds part, to give 2 F* + P*, so the path doesn't end at the equation's products, and any backward rate follows only from detailed balance.", "In rev-vdW-DF2, r²SCAN+rVV10, optB88-vdW, RPBE the top lies below the reactants or the products, so the barrier is at least the rise to the higher of those."], "run_times": ["a search for a fragment's poses with the learned potential PET-MAD (93 atoms): 970 s on 16 vCPUs (Intel Xeon).", "a search for a step's saddles with the learned potential PET-MAD (93 atoms): 1,311 s on 16 vCPUs (AMD EPYC).", "rev-vdW-DF2 search for a saddle and its ends in our DFT code, with the learned potential PET-MAD choosing the steps (93 atoms): 601 s on 16 vCPUs (AMD EPYC).", "rev-vdW-DF2 relaxation of a slab in our DFT code (90 atoms): 31 s on 16 vCPUs (AMD EPYC).", "rev-vdW-DF2 single point on a slab in our DFT code, with a search for lower electronic states, 3 runs (90 to 93 atoms): 27 to 573 s each on 16 vCPUs (AMD EPYC, Intel Xeon).", "r²SCAN+rVV10 single point on a slab in our DFT code, with a search for lower electronic states, 2 runs (90 to 93 atoms): 115 to 159 s each on 16 vCPUs (AMD EPYC).", "optB88-vdW single point on a slab in our DFT code, with a search for lower electronic states, 2 runs (90 to 93 atoms): 38 to 75 s each on 16 vCPUs (AMD EPYC, Intel Xeon).", "RPBE single point on a slab in our DFT code, with a search for lower electronic states, 2 runs (90 to 93 atoms): 39 to 78 s each on 16 vCPUs (AMD EPYC, Intel Xeon).", "searches for saddles and their ends with a learned potential, and not DFT (93 atoms): 37 s on one shared H100.", "rev-vdW-DF2 force constants of an adsorbate by finite differences in our DFT code (93 atoms): 235 s on 16 vCPUs (AMD EPYC)."]}